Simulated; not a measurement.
{"formula": "RaYbAgS3", "space_group": "C2/m", "property": "electric field gradients and quadrupole couplings", "method": {"name": "r²SCAN", "program": "dft", "known_error": "In our tests on 74 crystals, none a known magnet or with a U, 83 quadrupole couplings lay typically 10% from the measured ones, but small ones can be far off, and in four salts with nearly degenerate d orbitals Fe's Mössbauer splittings were mostly 1.6 to 3 times too large."}, "notes": ["The gradients are for atoms at rest. Vzz is the tensor's principal value of largest size. A coupling is the size of eQVzz/h, for the isotope's tabulated quadrupole moment Q (Stone, IAEA, INDC(NDS)-0833, 2021). A site's number counts its element's sites in the structure's order.", "Spin–orbit coupling is left out, which can move the gradients at and beside Yb. In our tests it moved some heavy elements' by next to nothing, and Bi's in Bi₂Se₃ by over half.", "We haven't compared a gradient at Ra with measurement, so the known error doesn't cover it.", "The gradients are those of the magnetic state, whose order, uneven filling of the orbitals or slight distortion can give a site a gradient or an asymmetry that the structure's symmetry forbids. Where it makes a site's atoms differ, the largest is given. An NQR line leaves out the hyperfine field of that order, which would split it.", "The remaining notes are on the crystal's structure and ground state.", "Nearly all the compounds of Ra from which the hull is built are copies of like elements' compounds, so a missing competing phase is likelier than usual.", "r²SCAN binds trivalent Yb too weakly, by about 0.6 eV for each Yb atom beyond its usual error, and divalent YbCl₂ by 0.4, in our tests against measurement. It also puts Yb's filled 4f levels too high, which narrows the gap of a compound of divalent Yb or closes it.", "r²SCAN can give a metal moments that are too large, or that the real one lacks, and can choose the wrong order."], "caution": "Some of these results are doubtful; see the notes after them.", "structure": {"cell": {"a": 17.377, "b": 4.119, "c": 8.708, "beta": 103.65}, "sites": [["Ag", "4i", 0.0066, 0, 0.7033], ["Ra", "4i", 0.3605, 0, 0.9316], ["Yb", "4i", 0.3363, 0, 0.4234], ["S", "2a", 0, 0, 0], ["S", "2d", 0, 0.5, 0.5], ["S", "4i", 0.1681, 0, 0.7889], ["S", "4i", 0.1718, 0, 0.3711]], "relaxed_in": "r²SCAN", "starting_structure": "a guess, made by putting other elements into another crystal's structure, with its cell estimated from like compounds, by learned potentials and a fit to DFT's volumes"}, "values": {"sites": {"Ag": {"Vzz_1e21_V_per_m2": -3.58, "asymmetry": 0.47}, "Ra": {"Vzz_1e21_V_per_m2": -8.65, "asymmetry": 0.13}, "Yb": {"Vzz_1e21_V_per_m2": null}, "S1": {"Vzz_1e21_V_per_m2": 11.4, "asymmetry": 0.13, "Vzz_axis": "along c (towards a neighbouring Ag)", "isotope": "33S", "quadrupole_coupling_size_MHz": 19.1, "highest_NQR_line_MHz": 9.55}, "S2": {"Vzz_1e21_V_per_m2": -6.9, "asymmetry": 0.45, "Vzz_axis": "towards a neighbouring Yb", "isotope": "33S", "quadrupole_coupling_size_MHz": 11.6, "highest_NQR_line_MHz": 5.98}, "S3": {"Vzz_1e21_V_per_m2": 4.05, "asymmetry": 0.44, "Vzz_axis": "towards a neighbouring Ag", "isotope": "33S", "quadrupole_coupling_size_MHz": 6.79, "highest_NQR_line_MHz": 3.5}, "S4": {"Vzz_1e21_V_per_m2": 2.83, "asymmetry": 0.21, "Vzz_axis": "along its bonds to Ag and Yb", "isotope": "33S", "quadrupole_coupling_size_MHz": 4.76, "highest_NQR_line_MHz": 2.4}}}, "ground_state": {"method": "r²SCAN", "program": "dft", "energy_above_hull_meV_per_atom": 5, "magnetic_order": "ferromagnetic", "kind_of_order_is_decided_in_this_method": false}, "notes_on_the_results": {"notes": ["In 10²¹ V/m², Vzz comes out as +5.22 (asymmetry 0.95) at Yb. That isn't given as a value, since the f shell may be partly filled, and this calculation can't be relied on for which of its orbitals are filled.", "By Löwdin's projections, S1's p orbital along the axis of Vzz holds 1.51 electrons, and the two across it 1.65 each on average; S2's p orbital along the axis of Vzz holds 1.68 electrons, and the two across it 1.58 each on average; S3's p orbital along the axis of Vzz holds 1.55 electrons, and the two across it 1.62 each on average. These counts move charge from anions to cations, so they compare only between sites with like neighbours, and to about 0.03 electron. In our tests an imbalance of under 0.2 electron followed the gradient poorly.", "At Ag and Ra, a coarser mesh of k-points may change the gradient by up to a quarter, or by 0.04 × 10²¹ V/m² where it is small.", "Where the asymmetry is near 1, Vzz's sign and axis say little.", "The remaining notes are on the crystal's structure and ground state.", "The magnetic order is undecided, since the lowest states are too close to rank with confidence.", "With an open 4f shell on Yb, the crystal may really have a gap: in our tests r²SCAN left none in NaYbS₂, to which HSE06 gave 2.2 eV."]}, "run_times": {"this_property": ["r²SCAN single point with electric field gradients, 2 runs (12 atoms, spin-polarised): 3.6 min (288 k-points) and 9.5 min (648 k-points) on 16 vCPUs (Intel Xeon).", "r²SCAN single point (12 atoms, 288 k-points, spin-polarised): 97 s on 16 vCPUs (AMD EPYC).", "Together these used 3.9 vCPU-hours."]}}